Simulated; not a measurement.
{"formula": "Sc3Ga2", "space_group": "P4/mbm", "property": "plasma frequency and Fermi velocity", "method": {"name": "r²SCAN", "program": "The DFT code and BoltzTraP2 26.3.1", "known_error": "In our tests on 28 metals, its plasma frequencies missed the measured ones by 13% in the median and were mostly too high, most of all in the magnets Fe and FeSn, at 1.7 and 2.6 times the measured."}, "notes": ["BoltzTraP2 interpolated the bands from 110 irreducible k-points. The sums over the Fermi surface are at 300 K, without spin–orbit coupling. The plasma frequency is Drude's, unscreened. All electrons are taken to have one mean free path λ, which isn't calculated. Correlations that make electrons heavier are left out."], "values": {"plasma_frequency_eV": 2.33, "rms_fermi_velocity_1e5_m_per_s": 2.59, "resistivity_times_mean_free_path_1e-16_ohm_m2": 24.7, "lowest_plasma_frequency_eV": 1.85, "highest_plasma_frequency_eV": 3.08, "resistivity_times_mean_free_path_along_best_axis_1e-16_ohm_m2": 14.0, "resistivity_times_mean_free_path_along_worst_axis_1e-16_ohm_m2": 40.3}, "structure": {"cell": {"a": 7.277, "c": 3.883}, "sites": [["Sc", "2a", 0, 0, 0], ["Sc", "4h", 0.1758, 0.6758, 0.5], ["Ga", "4g", 0.3767, 0.8767, 0]], "relaxed_in": "r²SCAN", "starting_structure": "a calculated one from the Alexandria database"}, "ground_state": {"method": "r²SCAN", "program": "dft", "energy_above_hull_meV_per_atom": 47, "magnetic_order": "none"}, "notes_on_the_results": {"notes": ["The plasma frequency is 1.85 eV in the ab plane and 3.08 along c, with a root mean square of 2.33. On their own k-mesh, these sums have 0.64 states per eV and atom at the Fermi level.", "The resistivity times λ is 40.3 × 10⁻¹⁶ Ω m² in the ab plane and 14.0 along c, with a harmonic mean of 24.7.", "The remaining notes are on the crystal's structure and ground state.", "The crystal lies 47 meV per atom above another structure of this formula, a measured one (COD 1522457) in space group I4/mcm."]}, "run_times": {"this_property": ["r²SCAN single point with band energies (10 atoms, 216 k-points, bands at 48 k-points): 17 s on 4 vCPUs (Intel Xeon).", "r²SCAN single point with band energies, 2 runs (10 atoms, 216 k-points): 10 s (bands at 110 k-points) and 12 s (bands at 320 k-points) on 16 vCPUs (AMD EPYC).", "BoltzTraP2, band interpolation and Boltzmann transport, 2 runs (10 atoms): 3 s (10 bands, 48 irreducible k-points) and 4 s (11 bands, 110 irreducible k-points) on 4 vCPUs (AMD EPYC).", "Together these used 7.5 vCPU-minutes."]}}